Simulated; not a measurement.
{"material": "perovskite KTaO₃, as a (001) film at +3% biaxial strain", "wanted": "its permittivity, soft modes and gap, as a capacitor's dielectric", "series": ["perovskite KTaO₃, as a (001) film under biaxial strain: the strain changes", "perovskite ATaO₃, as a (001) film at +3% biaxial strain: A changes", "perovskite KMO₃, as a (001) film at +3% biaxial strain: M changes"], "method": "Plane-wave PAW DFT in VASP 6.6.1 (a patched build, r10), at 0 K and without spin, in a neutral periodic cell, K₄Ta₄O₁₂. It has a cutoff of 600 eV, mostly the GW potentials, a correction for Pulay stress, and 16 k-points, moved a quarter of a step off Γ. The learned potential PET-MAD searched for distortions from 34 shaken starts, in 2 orientations, and PBEsol relaxed its lowest 3 minima and went on from the lowest. Each functional relaxed the atoms and the lattice itself, and went on downhill wherever a vibration at Γ was unstable, alone or with a strain, whose stiffness was taken from the learned potential. So only distortions with this cell's period were tried. The film is a bulk cell with no surfaces, which can stretch and shear out of its plane. Its strain is counted from the stress-free cell's lattice in the same functional, made cubic at its own volume, and is positive in tension. Force constants are by central differences: along all 57 directions in PBEsol, and along the soft and polar ones (10 in r²SCAN+rVV10 and 10 in the LDA) in the others, with PBEsol's between the rest. Optical permittivities and Born charges are by perturbation theory, which VASP doesn't have for meta-GGAs. So each permittivity that is labelled r²SCAN+rVV10 has that functional's structure and forces, but PBEsol's optical part and Born charges on that structure. For fields of 1 MV/cm, the atoms are relaxed at fixed strain under the field's forces on their zero-field Born charges, with the symmetry that the field leaves. Gaps are on a finer mesh through Γ. A hybrid's is for the r²SCAN+rVV10 structure, as PBEsol's gap there plus the hybrid's change from it on a coarse mesh. The dielectric-dependent hybrid is PBE0 with its share of exact exchange set to 1 over PBEsol's mean optical permittivity there.", "definitions": "Permittivities are relative and at fixed strain, for one domain with classical ions at 0 K, and have no part from moving walls, hopping defects or carriers. a, b and c are the conventional axes of the ideal perovskite structure, as this cell deforms them. Where it shears them, values along a, b and c are along the three perpendicular directions that lie nearest to them. A mean is a third of the trace. A numerical range is for every force constant being 0.1 eV/Å² stiffer or softer, and a permittivity is given as over a value where a direction that carries a dipole is too flat to resolve. The permittivity between two fields is the change in electric displacement over the change in field, each applied to the relaxed cell. An axis's soft mode is the lowest transverse vibration that gives at least a tenth of the ions' permittivity along it, or else the one that gives most. Where several give about a tenth, a slight change in the forces can change which that is. Even with no strain, a film's plane can split equal vibrations, and so their share. A negative frequency is an imaginary one. A polar distortion is one that allows a polarisation which the ions on their ideal sites wouldn't, and may be only a dopant's off-centring. Shifts are from the nearest ideal sites, less the anions' mean shift. Their polarisation has no part from the electrons, and includes that of the atoms that move around a dopant or vacancy, which isn't ferroelectricity. Space groups hold within 0.012 Å, and coordinations are Hoppe's effective ones. A cell's framework is the bonds of the cations on Ta's sites, up to 1.3 times each one's mean length. The cell counts as its phase while it keeps most of the ideal framework's bonds, gains few others, and keeps roughly its shape, so it may be tilted, distorted, or rebuilt around a dopant.", "known_errors": ["Against measurements, where the first method is judged by marks that were set beforehand. In these checks alone, a cell with any polar distortion counts as having a 1/ε of 0, since none of the measured crystals is ferroelectric.", "1/ε of titanates and KTaO₃ at room temperature, in r²SCAN+rVV10, PBEsol and the LDA: 5 values are off by a mean 46%, 61% and 32%, or with signs −43%, −61% and −12% (mark 20%). That misses. Scored again afterwards, with each polar cell's own permittivity: 5 values are off by a mean 36%, 42% and 32%, or with signs −33%, −41% and −12%.", "1/ε of rutile, titanates and BaZrO₃ under 50 K, in r²SCAN+rVV10, PBEsol and the LDA: 6 values are off by a mean 32%, 49% and 31%, or with signs −27%, −49% and −2.7% (mark 20%). That misses.", "1/ε between undoped oxides or their axes, in r²SCAN+rVV10, PBEsol and the LDA: 20 changes are off by 23%, 24% and 26% of their mean size (mark 50%); the sign is right in 20, 20 and 20 of 20 (mark 80%). That passes. Scored again afterwards, with each polar cell's own permittivity: 20 changes are off by 24%, 26% and 26% of their mean size; the sign is right in 20, 19 and 20 of 20.", "Whether a crystal, alloy or strained film is ferroelectric when cold, in r²SCAN+rVV10, PBEsol and the LDA: it's right in 17, 15 and 17 of 19 (mark 80%). That passes.", "Anatase's soft mode under strain, with no measurement on strained rutile, in r²SCAN+rVV10, PBEsol and the LDA: 3 changes are off by 113%, 121% and 62% of their mean size (mark 50%); the sign is right in 3, 3 and 3 of 3 (mark 100%). That misses.", "SrTiO₃'s permittivity between ±1 MV/cm at room temperature, from a fit that is probably extrapolated, and which of two directions in rutile a field lowers more, in r²SCAN+rVV10, PBEsol and the LDA: 1 value is off by 39%, 54% and 17%, or with signs 39%, 54% and 17% (mark 30%); the sign is right in 1, 1 and 1 of 1 (mark 100%). That misses.", "Undoped oxides' soft modes at room temperature, in r²SCAN+rVV10, PBEsol and the LDA: 11 values are off by a mean 17%, 27% and 15%, or with signs −14%, −27% and −9% (mark 15%). That misses.", "Lattice constants from rutile to RuO₂, IrO₂ and SnO₂, in r²SCAN+rVV10, PBEsol and the LDA: 6 changes are off by 10%, 17% and 16% of their mean size (mark 20%); the sign is right in 6, 6 and 6 of 6 (mark 100%). That passes.", "Undoped oxides' lattice constants at room temperature, in r²SCAN+rVV10, PBEsol and the LDA: 12 values are off by a mean 0.2%, 0.3% and 1.2%, or with signs −0.2%, −0.3% and −1.2% (mark 0.5%). That passes.", "Undoped oxides' optical permittivity, which for the first method is PBEsol's on its structure, in r²SCAN+rVV10, PBEsol and the LDA: 7 values are off by a mean 15%, 16% and 15%, or with signs 15%, 16% and 15% (mark 10%). That misses.", "Undoped oxides' gaps, mostly optical ones, in HSE06, the dielectric-dependent hybrid, r²SCAN+rVV10, PBEsol and the LDA: 18 values are off by a mean 8%, 6%, 29%, 42% and 40%, or with signs −2.6%, 3.0%, −29%, −42% and −40% (mark 10%); 11 changes are off by 38%, 20%, 38%, 48% and 43% of their mean size (mark 50%); the sign is right in 10, 11, 10, 9 and 10 of 11 (mark 80%). That passes.", "A ferroelectric cell's permittivity is that of one frozen domain. So a dopant or strain that makes it more polar can lower it here, and yet raise it at room temperature, by bringing the Curie point nearer. No such permittivity has a check against measurements.", "A finer k-mesh moved a soft mode's force constant by up to 0.1 eV/Å² in rutile, anatase and SrTiO₃, which is about 3% of a permittivity of 100, and 30% of one of 1,000. Equivalent axes can differ by as much. Four cases were repeated whole on finer meshes, which moved their gaps by under 1%.", "In the first 63 repeats in Quantum ESPRESSO, with other potentials, PBEsol's 1/ε differed by a median 3%. Soft crystals differed more: KTaO₃'s permittivity was about 330 here and 2,500 there, and BaO's 109 and 75.", "The learned potential slightly favours polar forms. Of the first 135 cells that were searched again from another seed, two ended lower, by 1 and 4 meV per formula unit. "], "doubts": ["Some of these results are doubtful; see the notes after them."], "static_permittivity_normal_to_the_film": {"r²SCAN+rVV10": 35.3, "PBEsol": 36.7, "LDA": 33.2}, "static_permittivity_along_a_b_c": {"r²SCAN+rVV10": [24.7, 24.7, 35.3], "PBEsol": [24.5, 24.5, 36.7], "LDA": [29.3, 29.3, 33.2]}, "mean_static_permittivity": {"r²SCAN+rVV10": 28.2, "PBEsol": 28.6, "LDA": 30.6}, "principal_static_permittivities": {"r²SCAN+rVV10": [20.2, 29.1, 35.3], "PBEsol": [20.4, 28.7, 36.7], "LDA": [24.1, 33.2, 34.6]}, "optical_permittivity_along_a_b_c": {"PBEsol on the r²SCAN+rVV10 structure": [4.77, 4.77, 5.11], "PBEsol": [4.75, 4.75, 5.1], "LDA": [4.88, 4.88, 5.18]}, "normal to the film": {"static_permittivity's_numerical_range": {"r²SCAN+rVV10": [34.9, 35.7], "PBEsol": [36.3, 37.2], "LDA": [32.9, 33.6]}, "permittivity_between_fields_of_±1_MV_per_cm": {"r²SCAN+rVV10": 35.4, "PBEsol": 36.7, "LDA": 33.2}, "polarisation_gained_in_each_field_uC_per_cm2": {"r²SCAN+rVV10": [3.04, 3.04], "PBEsol": [3.16, 3.16], "LDA": [2.85, 2.85]}, "energy_stored_in_each_field_J_per_cm3": {"r²SCAN+rVV10": [1.53, 1.53], "PBEsol": [1.58, 1.58], "LDA": [1.43, 1.43]}}, "soft_mode_along_a_b_c_per_cm": {"r²SCAN+rVV10": [225, 225, 230], "PBEsol": [223, 223, 221], "LDA": [204, 204, 232]}, "its_share_of_the_ions'_permittivity": {"r²SCAN+rVV10": [0.45, 0.45, 0.86], "PBEsol": [0.39, 0.39, 0.88], "LDA": [0.42, 0.42, 0.87]}, "the_cell's_lowest_and_highest_optical_vibration_per_cm": {"PBEsol": [86, 893]}, "gap_eV": {"r²SCAN+rVV10": 3.02, "PBEsol": 2.54, "LDA": 2.44, "HSE06": 4.0, "dielectric-dependent hybrid": 4.36}, "dielectric-dependent_hybrid's_share_of_exact_exchange": 0.205, "space_group": {"r²SCAN+rVV10": "Amm2, with a polar distortion", "PBEsol": "Amm2, with a polar distortion", "LDA": "Amm2, with a polar distortion"}, "a_b_c_A": {"r²SCAN+rVV10": [4.101, 4.101, 3.927], "PBEsol": [4.106, 4.106, 3.931], "LDA": [4.076, 4.076, 3.901]}, "angles_deg": {"r²SCAN+rVV10": [90.0, 90.0, 90.0], "PBEsol": [90.0, 90.0, 90.0], "LDA": [90.0, 90.0, 90.0]}, "volume_per_formula_unit_A3": {"r²SCAN+rVV10": 66.06, "PBEsol": 66.28, "LDA": 64.81}, "mean_polar_shift_of_Ta_along_a_b_c_A": {"r²SCAN+rVV10": [-0.134, 0.134, 0.0], "PBEsol": [-0.136, 0.136, 0.0], "LDA": [-0.125, 0.125, 0.0]}, "polarisation_of_the_ions'_shifts_by_formal_charges_uC_per_cm2": {"r²SCAN+rVV10": 25.8, "PBEsol": 26.3, "LDA": 24.8}, "mean_angle_at_the_anions_that_join_octahedra_deg": {"r²SCAN+rVV10": 172.0, "PBEsol": 171.9, "LDA": 172.4}, "as_a_film": {"normal_along_a_b_c": [0.0, 0.0, 1.0], "mean_stress_in_the_plane_GPa": {"r²SCAN+rVV10": 7.5, "PBEsol": 6.8, "LDA": 8.8}, "energy_over_the_stress-free_cell_meV_per_formula_unit": {"r²SCAN+rVV10": 112.3, "PBEsol": 102.7, "LDA": 130.1}}, "what_explains_them_in_r²SCAN+rVV10": {"by_element": {"K": {"mean_bond_A": 2.851, "shortest_bond_A": 2.758, "coordination": 11.8, "largest_shift_A": 0.12, "mean_PBEsol_born_charge_along_a_b_c_e": [1.18, 1.18, 1.16]}, "Ta": {"mean_bond_A": 1.978, "shortest_bond_A": 1.906, "coordination": 5.3, "largest_shift_A": 0.19, "mean_PBEsol_born_charge_along_a_b_c_e": [7.13, 7.13, 8.29]}, "O": {"largest_shift_A": 0.03, "mean_PBEsol_born_charge_along_a_b_c_e": [-2.77, -2.77, -3.15]}}, "framework's_bonds": {"ideal": 24, "lost": 0, "new": 0}, "valence_edge": {"over_the_mean_potential_at_the_oxygen_cores_eV": 122.25, "elements'_shares": {"O": 1.0}}, "conduction_edge": {"over_the_mean_potential_at_the_oxygen_cores_eV": 125.26, "elements'_shares": {"Ta": 0.89, "O": 0.09}}}, "changes": {"from": "perovskite KTaO₃, as a (001) film at 0% biaxial strain", "1000 over the static permittivity normal to the film": {"r²SCAN+rVV10": 23.8, "PBEsol": 24.1, "LDA": 23.8, "methods_agree_on_the_sign": "yes"}, "1000 over the mean static permittivity": {"r²SCAN+rVV10": 31.0, "PBEsol": 32.0, "LDA": 26.4, "methods_agree_on_the_sign": "yes"}, "the permittivity between fields of ±1 MV/cm normal to the film": {"methods_agree_on_the_sign": "yes"}, "the gap, in eV": {"r²SCAN+rVV10": 0.4, "PBEsol": 0.42, "LDA": 0.34, "HSE06": 0.42, "dielectric-dependent hybrid": 0.6, "methods_agree_on_the_sign": "yes"}}, "r²SCAN+rVV10_structure": {"cell_A": [[4.101, 0.0, 3.927], [-4.101, 0.0, 3.927], [0.0, -8.203, 0.0]], "fractional_positions": {"K": "0.9951 0.0049 0.4951; 0.9951 0.0049 0.9951; 0.4951 0.5049 0.4951; 0.4951 0.5049 0.9951", "Ta": "0.9890 0.5110 0.7390; 0.9890 0.5110 0.2390; 0.4890 0.0110 0.7390; 0.4890 0.0110 0.2390", "O": "0.0015 0.4985 0.5070; 0.0015 0.4985 0.0070; 0.2570 0.2430 0.7516; 0.5015 0.9985 0.5070; 0.2570 0.2430 0.2516; 0.5015 0.9985 0.0070; 0.2574 0.7426 0.7574; 0.2574 0.7426 0.2574; 0.7574 0.2426 0.7574; 0.7570 0.7430 0.7516; 0.7574 0.2426 0.2574; 0.7570 0.7430 0.2516"}}, "notes_on_the_results": {"doubts": ["In the LDA the cell is polar, so its permittivity may be a frozen ferroelectric's, and far from that at room temperature."]}, "run_times": ["a search with the learned potential PET-MAD, 2 runs (20 atoms): 60 to 94 s each on 16 vCPUs (AMD EPYC, Intel Xeon).", "PBEsol relaxation in VASP, 6 runs (20 atoms): 125 to 516 s each on 16 vCPUs (AMD EPYC, Intel Xeon).", "PBEsol forces on displaced atoms in VASP, 3 runs (20 atoms): 520 to 843 s each on 16 vCPUs (AMD EPYC).", "r²SCAN+rVV10 relaxation in VASP, 2 runs (20 atoms): 527 to 732 s each on 16 vCPUs (AMD EPYC, Intel Xeon).", "PBEsol permittivity and Born charges by perturbation theory in VASP, 3 runs (20 atoms): 509 to 920 s each on 16 vCPUs (AMD EPYC).", "r²SCAN+rVV10 forces on displaced atoms in VASP, 4 runs (20 atoms): 503 to 691 s each on 16 vCPUs (AMD EPYC, Intel Xeon).", "r²SCAN+rVV10 relaxation under constant forces in VASP (20 atoms): 559 s on 16 vCPUs (AMD EPYC).", "r²SCAN+rVV10 levels on a fine mesh in VASP (20 atoms): 344 s on 16 vCPUs (AMD EPYC).", "PBEsol relaxation under constant forces in VASP (20 atoms): 193 s on 16 vCPUs (AMD EPYC).", "PBEsol levels on a fine mesh in VASP, 3 runs (20 atoms): 189 to 284 s each on 16 vCPUs (AMD EPYC, Intel Xeon).", "LDA relaxation in VASP, 2 runs (20 atoms): 266 to 279 s each on 16 vCPUs (AMD EPYC).", "LDA forces on displaced atoms in VASP, 3 runs (20 atoms): 144 to 431 s each on 16 vCPUs (AMD EPYC).", "LDA permittivity and Born charges by perturbation theory in VASP (20 atoms): 570 s on 16 vCPUs (AMD EPYC).", "LDA relaxation under constant forces in VASP (20 atoms): 115 s on 16 vCPUs (Intel Xeon).", "LDA levels on a fine mesh in VASP (20 atoms): 150 s on 16 vCPUs (AMD EPYC).", "HSE06 single point in VASP, 2 runs (20 atoms): 420 to 544 s each on 32 vCPUs (AMD EPYC, Intel Xeon).", "dielectric-dependent hybrid single point in VASP (20 atoms): 329 s on 32 vCPUs (AMD EPYC)."]}